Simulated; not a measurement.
{"formula": "Ba3Mn2IrO9", "space_group": "R-3m", "property": "surface energy and band edges", "of": {"face": "(1 0 -1 4)", "terminations": ["Mn2O2, with 2 O at 0.36 Å beneath it as cut", "2 O, with Ba at 1.05 Å beneath it as cut"]}, "method": {"name": "r²SCAN on a slab, with HSE06 for the band edges that are marked so", "program": "dft", "known_error": "Magnets with a gap are untested, and on ten faces of other crystals ionisation energies were on average 0.8 eV too low in r²SCAN and 0.4 eV off in HSE06, and up to 1.7 and 1.1 too low."}, "notes": ["The slab was started in the crystal's magnetic order, and no other was tried at the face.", "The band edges given are the crystal's own.", "The surface stress is rough: in our test on one face of a metal, it went from 0.8 to 1.9 N/m with the mesh and the thickness.", "The moments are sizes, for each element's outermost atoms, however deep those lie. Each is within a sphere whose radius is about 0.4 of its atom's shortest bond, so a change in that bond at the face changes the value by that alone.", "The cut breaks 25.5 Ba–O (2.83 to 3.11 Å) and 7.3 Mn–O (1.92 to 1.93 Å) bonds per nm², for the two new faces together.", "The slab's two sides differ, so its energy and stress are their means, and any pair of numbers is in the order of the terminations.", "The slab's atoms weren't shaken in DFT, so any distortion that orders the orbitals at the face may have been missed. In our tests with a U on six faces whose ions have a choice of orbitals, shaking lowered two surface energies, by 12 and 23%.", "The slab is bare and stoichiometric. A learned potential (PET-OMat) chose its cut and starting positions, from which r²SCAN relaxed it, with its middle held. A reconstruction may have been missed.", "The remaining notes are on the crystal's structure and ground state.", "The ground state's band edges weren't searched for again with spin–orbit coupling, so its gap with that may be too wide. The ground state's two gaps alone don't show whether spin–orbit coupling has inverted the bands.", "The magnetic orders were compared without spin–orbit coupling, which is strong on Ir, and can change which is lowest.", "r²SCAN can choose the wrong magnetic order, or give one to a crystal that really has none."], "caution": "Some of these results are doubtful; see the notes after them.", "structure": {"cell": {"a": 5.662, "c": 21.555}, "sites": [["Ba", "3a", 0, 0, 0], ["Ba", "6c", 0, 0, 0.2222], ["Mn", "6c", 0, 0, 0.3796], ["Ir", "3b", 0, 0, 0.5], ["O", "9e", 0.5, 0, 0], ["O", "18h", 0.1506, 0.8494, 0.5624]], "relaxed_in": "r²SCAN", "starting_structure": "a calculated one from the Materials Project", "slab": {"atoms": 150, "thickness_A": 18.1, "surface_cell": {"a": 5.66, "b": 19.43, "gamma": 90.0}}}, "values": {"mean_surface_energy_J_per_m2": 0.99, "ionisation_energy_eV": [4.46, 4.25], "electron_affinity_eV": [4.35, 4.14], "ionisation_energy_hse06_eV": [5.61, 4.97], "electron_affinity_hse06_eV": [4.13, 3.5], "work_function_eV": [4.38, 4.17], "mean_tensile_surface_stress_averaged_over_directions_N_per_m": 0.2, "outer_atoms_move_out_from_slab_middle_A": [{"Mn": {"least": -0.2, "greatest": 0.05}, "O": 0.08}, {"O": -0.16}], "moment_within_spheres_of_topmost_atoms_μB": [{"Mn": 3.04, "Ir": 0.59}, {"Mn": 2.45, "Ir": 0.96}], "their_moment_within_spheres_in_the_crystal_μB": [{"Mn": 2.47, "Ir": 0.46}, {"Mn": 2.47, "Ir": 0.46}]}, "ground_state": {"method": "r²SCAN", "program": "dft", "energy_above_hull_meV_per_atom": 29, "magnetic_order": "antiferromagnetic"}, "notes_on_the_results": {"notes": ["The slab has no gap. That may be because its faces have states of their own or charge passes between them, but also because its d or f electrons have filled other orbitals than in the crystal, so all its values are doubtful.", "HSE06 was run on a mesh that is coarse for a slab with no gap, so its band edges are less sure.", "In r²SCAN+U (U = 1.7 eV on Mn) the crystal has a gap of 0.25 eV. Here it's relaxed and cut without the U, which our slabs keep only for closed shells, or for magnets with a clear gap. The slab's d or f electrons may still have settled in other orbitals than the crystal's, which isn't checked directly.", "The values leave out spin–orbit coupling, which takes the crystal's gap from 0.11 to 0.07 eV, and can move both band edges. If it inverts the bands, the real face may have states that cross the gap.", "Another cut of this face gives 0.94 J/m², as the mean of its two sides.", "The remaining notes are on the crystal's structure and ground state.", "Without a U, the gap in r²SCAN of a compound with moments on an open d shell can be several times too narrow."]}, "run_times": {"this_property": ["The learned potential PET-OMat, first guess at the structure, which DFT may not use (30 atoms): 11 s on 4 vCPUs (AMD EPYC).", "The learned potential PET-OMat, screening and relaxations of candidate slabs, 4 runs: from 2.6 min (at most 96 atoms, 1 face) to 6.6 min (at most 200 atoms, 6 faces) on 16 vCPUs, summing to 18 min.", "r²SCAN single point, 24 runs (spin-polarised): from 17 s (30 atoms, 100 k-points) to 30 min (150 atoms, 40 k-points, cell with vacuum) on 16 vCPUs, summing to 3.5 h.", "r²SCAN single point, 4 runs (150 atoms, spin-polarised, cell with vacuum): from 7.7 min to 30 min (both of those: 30 k-points) on 32 vCPUs, summing to 75 min.", "r²SCAN single point (30 atoms, 16 k-points, spin-polarised, cell with vacuum): 61 s on 4 vCPUs (Intel Xeon).", "r²SCAN relaxation in a fixed cell, 12 runs (spin-polarised, cell with vacuum): from 50 s (30 atoms, 16 k-points, 7 steps) to 20 min (150 atoms, 21 k-points, 6 steps) on 16 vCPUs (Intel Xeon), summing to 1.7 h.", "r²SCAN relaxation in a fixed cell, 2 runs (150 atoms, 14 k-points, spin-polarised, cell with vacuum): 23 min (7 steps) and 27 min (11 steps) on 32 vCPUs (Intel Xeon).", "r²SCAN single point with band energies, 2 runs (spin-polarised): 13 s (30 atoms, 50 k-points, bands at 1 k-point) and 27 min (150 atoms, 10 k-points, bands at 18 k-points, cell with vacuum) on 16 vCPUs (Intel Xeon).", "r²SCAN single point with band energies (30 atoms, 25 k-points, bands at 1 k-point, spin-polarised): 42 s on 4 vCPUs (Intel Xeon).", "HSE06 single point with band energies (30 atoms, 25 k-points, bands at 2 k-points, spin-polarised): 2.2 min on 16 vCPUs (Intel Xeon).", "HSE06 single point, 3 runs (spin-polarised, cell with vacuum): from 5.8 min (30 atoms, 16 k-points) to 52 min (90 atoms, 8 k-points) on 16 vCPUs (Intel Xeon), summing to 97 min.", "HSE06 single point, 2 runs (90 atoms, 8 k-points, spin-polarised, cell with vacuum): 32 to 36 min each on 32 vCPUs (Intel Xeon).", "Together these used 226 vCPU-hours.", "These runs were for 5 cuts of its faces together."]}}